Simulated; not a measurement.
{"formula": "ErAgSn", "space_group": "P6_3mc", "property": "Bader charges", "method": {"name": "r²SCAN, with Bader's analysis of the density", "program": "our DFT code", "known_error": "In our tests on ten compounds of lanthanides with 4f in the core, our DFT code's charge on the lanthanide was 0.03 to 0.08 e higher than VASP's, and no other element's differed by more."}, "notes": ["A Bader charge is not an oxidation state: in a salt it's usually smaller, and in an alloy it also counts how the atoms share the space.", "Our own script averages the atoms' charges, and gives any maximum of the density on a bond between two like atoms of a non-metal or metalloid to those atoms.", "Electrons between the atoms, as in an electride, count as an atom's unless the density has a maximum there.", "The values leave out spin–orbit coupling.", "The remaining notes are on the crystal's structure and ground state.", "Er is calculated as trivalent, with its 4f electrons held in the core, so their moment and levels are left out. Its PAW file is pslibrary's, regenerated with an added f projector that was set by agreement with VASP.", "The ground state's values with spin–orbit coupling are our DFT code's without it, plus the changes that VASP finds in r²SCAN, since our DFT code can't add it with our PAW files that hold 4f electrons in the core."], "caution": "The crystal's structure or ground state is in some doubt; see the notes after the results.", "structure": {"cell": {"a": 4.673, "c": 7.358}, "sites": [["Er", "2a", 0, 0, 0], ["Ag", "2b", "1/3", "2/3", 0.1802], ["Sn", "2b", "1/3", "2/3", 0.7794]], "relaxed_in": "r²SCAN", "starting_structure": "a calculated one from the Materials Project"}, "values": {"mean_charges_e": {"Er": 1.58, "Ag": -0.79, "Sn": -0.78}, "mean_basin_volumes_Å3": {"Er": 17.4, "Ag": 23.4, "Sn": 28.8}}, "ground_state": {"method": "r²SCAN", "program": "our DFT code", "energy_above_hull_meV_per_atom": 0, "magnetic_order_without_4f_moments": "none"}, "notes_on_the_results": {"notes": ["The remaining notes are on the crystal's structure and ground state.", "Learned potentials relaxed some other structures of this formula and put them higher, and DFT didn't calculate them, so one may still be lower."]}, "run_times": {"this_property": ["Our DFT code, r²SCAN single point with Bader charges (6 atoms, 847 k-points): 17 s on 4 vCPUs (AMD EPYC)."]}}